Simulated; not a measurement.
{"material": "CaSi on diamond(111)", "family": "contacts to diamond", "design": {"semiconductor": "diamond", "face": "(111)", "contact": "CaSi", "termination": null}, "name": "CaSi on diamond(111)", "semiconductor": "diamond", "semiconductor_face": "(111)", "contact": "CaSi", "contact_structure": "CrB type", "contact_space_group": "Cmcm", "spin": "none, so any magnetic order is left out", "terminating_element": null, "segregated_element": null, "method": "Periodic cells of alternating semiconductor and contact, each with two interfaces and its own orientation of the contact, which takes the strain. The learned potential PET-MAD chose each cell's endings and arrangement. Our DFT code then relaxed all but the semiconductor's middle in r²SCAN (PAW, 480 eV). A barrier joins r²SCAN's Fermi level to the bulk's HSE06 band edges through the electrostatic potential in that middle, with spin–orbit coupling in the valence edge. It and the interface energy are means of the cell's two interfaces. The interface energy is against the bulk semiconductor and the strained contact, whose strain energy is the learned potential's, at the chemical potentials given, which are in the middle of any range that is left free, and against the pure element for any added atoms. That with no reservoir has each cell at the potentials that favour it least, of those that the two crystals allow. A relaxation has settled once its forces are under 0.12 eV/Å and the next step promises under 0.03 eV, or once they are under 0.35 eV/Å and two steps have gained under 0.03 eV.", "check_against_measurements": {"summary": "This method failed its comparison with measurements on such contacts. Against published hole barriers of 38 contacts on bare or terminated diamond, it was 0.62 eV off (root mean square), and 0.31 eV too high on average. The difference between two contacts or terminations was 0.66 eV off, which ties with the 0.67 eV of predicting none. Compounds and interface energies are unchecked. That comparison came before terminated faces were made to keep their order, and a rerun of most of those cases was no better. The calculated gap is 5.30 eV, against a measured 5.47 (as quoted by Baumann and Nemanich, Journal of Applied Physics 83, 2072, 1998). So these values are this method's, and aren't known to be a real contact's.", "properties": {}}, "notes": ["every interface is clean and at 0 K; the search lets the outer 3 to 4 Å of each crystal mix, which for a reactive metal can take up most or all of the contact, as that may be only 11 Å thick", "the search is short and can miss the lowest arrangement, and the barriers have no image lowering or band bending", "the k-mesh is shifted to leave out the zone's centre, so states at a band's very edge aren't sampled; a negative barrier means that the Fermi level lies in the band, and its size is rough", "VASP supplied the band edges' small steps from the k-mesh to the true extrema, and the spin–orbit shift"], "electron_barrier_eV": 4.0, "hole_barrier_eV": 1.3, "hse06_band_gap_eV": 5.3, "interface_energy_J_per_m2": 3.19, "interface_energy_with_no_reservoir_J_per_m2": 3.33, "values_are": "means over the cells", "cells_without_a_result": 0, "barrier_standard_error_eV": 0.1, "barrier_standard_error_is": "from the 0.14 eV by which such a contact's cells usually scatter", "chemical_potentials_against_the_elements_eV": {"C": 0.0, "Ca": -0.61, "Si": -0.61}, "cells": [{"contact_face": "(021)", "contact_strains_percent": [-4.1, -4.9], "area_angstrom2": 27.4, "formula": "C110Ca8Si8", "electron_barrier_eV": 4.06, "hole_barrier_eV": 1.23, "interface_energy_J_per_m2": 2.97, "k_mesh": [6, 4, 1], "largest_force_eV_per_angstrom": 0.292, "relaxation_settled": true, "thickest_mixed_layer_angstrom": 0.0, "contact_atoms": 16, "contact_atoms_over_3.6_angstrom_from_the_semiconductors": 10, "structure_from_the_learned_potential": {"lattice_angstrom": [[0.0, 4.361, 0.0], [-6.294, -2.18, 0.0], [0.098, 1.73, 35.464]], "species": ["Si", "Si", "Ca", "Ca", "Si", "C", "C", "C", "C", "C", "C", "C", "C", "C", "C", "C", "C", "C", "C", "C", "C", "C", "C", "C", "C", "C", "C", "C", "C", "C", "C", "C", "C", "C", "C", "C", "C", "C", "C", "C", "C", "C", "C", "C", "C", "C", "C", "C", "C", "C", "C", "C", "C", "C", "C", "C", "C", "C", "C", "C", "C", "C", "C", "C", "C", "C", "C", "C", "C", "C", "C", "C", "C", "C", "C", "C", "C", "C", "C", "C", "C", "C", "C", "C", "C", "C", "C", "C", "C", "C", "C", "C", "C", "C", "C", "C", "C", "C", "C", "C", "C", "C", "C", "C", "C", "C", "C", "C", "C", "C", "C", "C", "C", "C", "C", "Si", "Ca", "Ca", "Si", "Si", "Ca", "Ca", "Si", "Si", "Ca", "Ca"], "cartesian_positions_angstrom": [[-0.911, 0.949, -14.89], [-4.895, -1.248, -14.196], [-3.132, 0.98, -12.796], [-0.522, 3.136, -12.769], [-5.011, -1.384, -11.882], [-2.502, -0.009, -10.598], [-1.272, 2.171, -10.604], [-5.031, -0.021, -10.521], [-3.801, 2.202, -10.516], [-6.263, -2.161, -10.512], [-1.26, 0.738, -10.105], [-2.509, 2.92, -10.1], [-0.01, 2.896, -10.096], [-3.759, 0.717, -10.097], [-5.033, -1.461, -9.892], [-1.255, 0.724, -8.496], [-2.513, 2.901, -8.494], [-6.288, 0.725, -8.49], [-3.771, 0.721, -8.488], [-5.03, -1.454, -8.414], [-1.256, 3.63, -7.986], [-2.516, 1.45, -7.988], [-0.005, 1.454, -7.958], [-5.027, 1.444, -7.958], [-3.761, -0.728, -7.955], [-1.263, 3.632, -6.431], [-2.52, 1.446, -6.433], [-0.009, 1.454, -6.42], [-5.038, 1.444, -6.421], [-3.773, -0.727, -6.415], [-1.265, 2.18, -5.913], [-3.776, 2.174, -5.909], [-2.518, -0.004, -5.908], [-6.299, -2.185, -5.912], [-5.039, -0.004, -5.904], [-3.782, 2.183, -4.362], [-2.521, 0.004, -4.364], [-1.266, 2.187, -4.365], [-6.3, 2.18, -4.368], [-5.038, 0.001, -4.36], [-5.042, -1.455, -3.851], [-2.524, 2.911, -3.854], [-3.78, 0.731, -3.852], [-0.004, 2.908, -3.85], [-1.262, 0.73, -3.851], [-5.036, -1.454, -2.313], [-2.518, 2.907, -2.313], [-3.777, 0.727, -2.313], [0.0, 2.907, -2.313], [-1.259, 0.727, -2.313], [-3.777, -0.727, -1.799], [-1.259, 3.634, -1.799], [-2.518, 1.454, -1.799], [-5.036, 1.454, -1.799], [0.0, 1.454, -1.799], [-3.777, -0.727, -0.257], [-1.259, 3.634, -0.257], [-2.518, 1.454, -0.257], [-5.036, 1.454, -0.257], [0.0, 1.454, -0.257], [-2.518, 0.0, 0.257], [0.0, 4.361, 0.257], [-1.259, 2.18, 0.257], [-3.777, 2.18, 0.257], [-5.036, 0.0, 0.257], [-2.518, 0.0, 1.799], [0.0, 4.361, 1.799], [-1.259, 2.18, 1.799], [-3.777, 2.18, 1.799], [-5.036, 0.0, 1.799], [-1.259, 0.727, 2.313], [-5.036, -1.454, 2.313], [0.0, 2.907, 2.313], [-2.518, 2.907, 2.313], [-3.777, 0.727, 2.313], [-1.255, 0.722, 3.851], [-5.037, -1.454, 3.851], [0.003, 2.904, 3.853], [-2.517, 2.902, 3.849], [-3.774, 0.722, 3.85], [-1.261, 3.628, 4.363], [-3.775, -0.731, 4.362], [-5.032, 1.453, 4.361], [-2.513, 1.448, 4.362], [-0.001, 1.45, 4.366], [-5.037, 1.46, 5.902], [-1.264, 3.633, 5.91], [-3.776, -0.728, 5.907], [-2.516, 1.446, 5.909], [-6.297, -0.726, 5.912], [-3.769, 2.175, 6.415], [-5.034, 0.011, 6.415], [-6.304, 2.175, 6.415], [-1.262, 2.182, 6.43], [-2.519, -0.004, 6.43], [-3.772, 2.174, 7.952], [-5.042, 0.013, 7.952], [-0.014, 4.354, 7.953], [-1.263, 2.176, 7.985], [-2.521, -0.006, 7.985], [-5.04, -1.452, 8.406], [-0.007, 2.904, 8.482], [-3.78, 0.726, 8.484], [-1.263, 0.724, 8.497], [-2.522, 2.902, 8.496], [-5.043, -1.444, 9.887], [-0.02, 2.914, 10.087], [-3.77, 0.737, 10.09], [-1.273, 0.712, 10.102], [-2.518, 2.894, 10.103], [-6.277, -0.746, 10.511], [-3.812, -0.746, 10.51], [-5.045, 1.473, 10.514], [-1.275, 3.639, 10.6], [-2.511, 1.461, 10.604], [-5.065, -1.529, 11.88], [-3.245, 0.491, 12.777], [-0.634, 2.651, 12.806], [-5.159, -1.667, 14.192], [-2.85, 2.676, 14.895], [-1.216, 0.495, 16.073], [-4.629, 0.498, 16.187], [-2.974, 2.679, 17.356], [-0.689, 2.677, 18.111], [-5.328, -1.683, 19.283], [-2.45, 0.501, 19.398]]}, "structure_relaxed_in_r2scan": {"lattice_angstrom": [[0.0, 4.361, 0.0], [-6.294, -2.18, 0.0], [0.232, 1.638, 35.576]], "species": ["Si", "Si", "Ca", "Ca", "Si", "C", "C", "C", "C", "C", "C", "C", "C", "C", "C", "C", "C", "C", "C", "C", "C", "C", "C", "C", "C", "C", "C", "C", "C", "C", "C", "C", "C", "C", "C", "C", "C", "C", "C", "C", "C", "C", "C", "C", "C", "C", "C", "C", "C", "C", "C", "C", "C", "C", "C", "C", "C", "C", "C", "C", "C", "C", "C", "C", "C", "C", "C", "C", "C", "C", "C", "C", "C", "C", "C", "C", "C", "C", "C", "C", "C", "C", "C", "C", "C", "C", "C", "C", "C", "C", "C", "C", "C", "C", "C", "C", "C", "C", "C", "C", "C", "C", "C", "C", "C", "C", "C", "C", "C", "C", "C", "C", "C", "C", "C", "Si", "Ca", "Ca", "Si", "Si", "Ca", "Ca", "Si", "Si", "Ca", "Ca"], "cartesian_positions_angstrom": [[-0.925, 1.036, -14.95], [-4.915, -1.179, -14.201], [-3.109, 1.092, -12.744], [-0.533, 3.22, -12.774], [-5.0, -1.312, -11.907], [-2.504, -0.018, -10.587], [-1.282, 2.165, -10.603], [-5.037, -0.021, -10.49], [-3.814, 2.205, -10.505], [-6.256, -2.154, -10.508], [-1.257, 0.732, -10.099], [-2.522, 2.91, -10.092], [-0.011, 2.899, -10.089], [-3.772, 0.721, -10.079], [-5.038, -1.462, -9.886], [-1.253, 0.723, -8.49], [-2.523, 2.902, -8.494], [-6.301, 0.732, -8.487], [-3.774, 0.726, -8.484], [-5.038, -1.453, -8.409], [-1.265, 3.632, -7.987], [-2.515, 1.449, -7.987], [-0.006, 1.462, -7.96], [-5.037, 1.446, -7.958], [-3.771, -0.725, -7.956], [-1.264, 3.632, -6.428], [-2.514, 1.449, -6.428], [-0.011, 1.457, -6.42], [-5.04, 1.446, -6.419], [-3.775, -0.729, -6.418], [-1.262, 2.181, -5.908], [-3.775, 2.174, -5.91], [-2.52, -0.004, -5.91], [-6.3, -2.181, -5.913], [-5.039, -0.002, -5.907], [-3.776, 2.182, -4.366], [-2.515, 0.004, -4.366], [-1.262, 2.183, -4.367], [-6.302, 2.18, -4.368], [-5.039, -0.001, -4.367], [-5.039, -1.454, -3.856], [-2.517, 2.91, -3.854], [-3.778, 0.728, -3.856], [-0.003, 2.907, -3.854], [-1.261, 0.732, -3.852], [-5.036, -1.454, -2.313], [-2.518, 2.907, -2.313], [-3.777, 0.727, -2.313], [0.0, 2.907, -2.313], [-1.259, 0.727, -2.313], [-3.777, -0.727, -1.799], [-1.259, 3.634, -1.799], [-2.518, 1.454, -1.799], [-5.036, 1.454, -1.799], [0.0, 1.454, -1.799], [-3.777, -0.727, -0.257], [-1.259, 3.634, -0.257], [-2.518, 1.454, -0.257], [-5.036, 1.454, -0.257], [0.0, 1.454, -0.257], [-2.518, 0.0, 0.257], [0.0, 4.361, 0.257], [-1.259, 2.18, 0.257], [-3.777, 2.18, 0.257], [-5.036, 0.0, 0.257], [-2.518, 0.0, 1.799], [0.0, 4.361, 1.799], [-1.259, 2.18, 1.799], [-3.777, 2.18, 1.799], [-5.036, 0.0, 1.799], [-1.259, 0.727, 2.313], [-5.036, -1.454, 2.313], [0.0, 2.907, 2.313], [-2.518, 2.907, 2.313], [-3.777, 0.727, 2.313], [-1.254, 0.724, 3.852], [-5.036, -1.452, 3.858], [0.003, 2.906, 3.853], [-2.513, 2.907, 3.853], [-3.773, 0.727, 3.857], [-1.256, 3.632, 4.367], [-3.772, -0.729, 4.37], [-5.034, 1.455, 4.367], [-2.509, 1.452, 4.365], [-0.002, 1.456, 4.37], [-5.033, 1.461, 5.906], [-1.261, 3.637, 5.91], [-3.777, -0.727, 5.916], [-2.51, 1.452, 5.91], [-6.291, -0.725, 5.912], [-3.764, 2.175, 6.42], [-5.033, 0.014, 6.418], [-6.3, 2.179, 6.42], [-1.256, 2.184, 6.43], [-2.518, 0.0, 6.431], [-3.764, 2.179, 7.961], [-5.033, 0.009, 7.956], [-0.007, 4.363, 7.959], [-1.254, 2.18, 7.99], [-2.514, -0.0, 7.992], [-5.032, -1.452, 8.408], [0.002, 2.912, 8.486], [-3.772, 0.728, 8.487], [-1.256, 0.729, 8.502], [-2.515, 2.907, 8.5], [-5.029, -1.44, 9.886], [-0.006, 2.914, 10.081], [-3.76, 0.735, 10.089], [-1.256, 0.724, 10.099], [-2.514, 2.904, 10.108], [-6.258, -0.75, 10.506], [-3.81, -0.751, 10.51], [-5.031, 1.476, 10.485], [-1.27, 3.654, 10.596], [-2.493, 1.47, 10.607], [-5.07, -1.592, 11.907], [-3.238, 0.416, 12.767], [-0.653, 2.56, 12.756], [-5.156, -1.721, 14.203], [-2.851, 2.607, 14.952], [-1.198, 0.454, 16.117], [-4.599, 0.446, 16.202], [-2.907, 2.647, 17.399], [-0.643, 2.636, 18.176], [-5.245, -1.706, 19.37], [-2.349, 0.467, 19.46]]}}, {"contact_face": "(010)", "contact_strains_percent": [-3.2, -4.1], "area_angstrom2": 32.9, "formula": "C108Ca12Si10", "electron_barrier_eV": 3.94, "hole_barrier_eV": 1.36, "interface_energy_J_per_m2": 3.4, "k_mesh": [6, 4, 1], "largest_force_eV_per_angstrom": 0.321, "relaxation_settled": true, "thickest_mixed_layer_angstrom": 0.0, "contact_atoms": 22, "contact_atoms_over_3.6_angstrom_from_the_semiconductors": 16, "structure_from_the_learned_potential": {"lattice_angstrom": [[0.0, 4.361, 0.0], [-7.553, 0.0, 0.0], [-0.642, 1.971, 34.904]], "species": ["Ca", "Ca", "Ca", "Ca", "Si", "C", "C", "C", "C", "C", "C", "C", "C", "C", "C", "C", "C", "C", "C", "C", "C", "C", "C", "C", "C", "C", "C", "C", "C", "C", "C", "C", "C", "C", "C", "C", "C", "C", "C", "C", "C", "C", "C", "C", "C", "C", "C", "C", "C", "C", "C", "C", "C", "C", "C", "C", "C", "C", "C", "C", "C", "C", "C", "C", "C", "C", "C", "C", "C", "C", "C", "C", "C", "C", "C", "C", "C", "C", "C", "C", "C", "C", "C", "C", "C", "C", "C", "C", "C", "C", "C", "C", "C", "C", "C", "C", "C", "C", "C", "C", "C", "C", "C", "C", "C", "C", "C", "C", "C", "C", "C", "C", "C", "Si", "Ca", "Ca", "Ca", "Ca", "Si", "Si", "Si", "Si", "Ca", "Ca", "Ca", "Ca", "Si", "Si", "Si", "Si"], "cartesian_positions_angstrom": [[-3.765, 1.92, -13.271], [-7.542, 1.908, -13.126], [-2.195, 4.185, -10.55], [-5.393, 4.169, -10.559], [-7.557, 1.582, -9.866], [-3.779, 0.713, -8.562], [-2.514, 2.905, -8.51], [-5.043, 2.903, -8.512], [-1.221, 0.754, -8.442], [-6.337, 0.75, -8.441], [-0.002, 2.884, -8.432], [-3.779, 3.632, -8.078], [-5.03, 1.464, -8.062], [-2.527, 1.467, -8.061], [-6.291, 3.626, -8.015], [-1.264, 3.629, -8.015], [-0.001, 1.45, -7.835], [-3.779, 3.634, -6.436], [-5.036, 1.45, -6.435], [-2.524, 1.449, -6.434], [-6.298, 3.637, -6.416], [-1.26, 3.638, -6.416], [-7.556, 1.456, -6.346], [-3.78, 2.18, -5.935], [-2.525, 4.36, -5.928], [-5.034, 0.0, -5.928], [-6.287, 2.183, -5.898], [-1.272, 2.183, -5.898], [-7.556, 4.355, -5.889], [-3.778, 2.181, -4.374], [-2.52, 4.361, -4.372], [-5.034, 0.0, -4.371], [-6.288, 2.184, -4.357], [-1.268, 2.184, -4.357], [-0.0, 4.356, -4.354], [-3.777, 0.728, -3.86], [-5.032, 2.909, -3.854], [-1.263, 0.727, -3.85], [-2.523, 2.909, -3.853], [-6.291, 0.727, -3.85], [-7.555, 2.906, -3.846], [-3.777, 0.727, -2.313], [-5.036, 2.907, -2.313], [-1.259, 0.727, -2.313], [-2.518, 2.907, -2.313], [-6.294, 0.727, -2.313], [-7.553, 2.907, -2.313], [-2.518, 1.454, -1.799], [-3.777, 3.634, -1.799], [0.0, 1.454, -1.799], [-1.259, 3.634, -1.799], [-5.036, 1.454, -1.799], [-6.294, 3.634, -1.799], [-2.518, 1.454, -0.257], [-3.777, 3.634, -0.257], [0.0, 1.454, -0.257], [-1.259, 3.634, -0.257], [-5.036, 1.454, -0.257], [-6.294, 3.634, -0.257], [-1.259, 2.18, 0.257], [-2.518, 4.361, 0.257], [-6.294, 2.18, 0.257], [0.0, 4.361, 0.257], [-3.777, 2.18, 0.257], [-5.036, 4.361, 0.257], [-1.259, 2.18, 1.799], [-2.518, 4.361, 1.799], [-6.294, 2.18, 1.799], [0.0, 4.361, 1.799], [-3.777, 2.18, 1.799], [-5.036, 4.361, 1.799], [0.0, 2.907, 2.313], [-1.259, 0.727, 2.313], [-5.036, 2.907, 2.313], [-6.294, 0.727, 2.313], [-2.518, 2.907, 2.313], [-3.777, 0.727, 2.313], [-0.003, 2.911, 3.85], [-1.264, 0.728, 3.852], [-5.03, 2.912, 3.851], [-6.294, 0.733, 3.844], [-2.518, 2.909, 3.86], [-3.773, 0.728, 3.854], [-6.294, 3.643, 4.351], [-0.009, 1.453, 4.359], [-5.028, 1.454, 4.36], [-1.259, 3.637, 4.37], [-3.773, 3.638, 4.374], [-2.518, 1.455, 4.376], [-6.294, 3.639, 5.887], [-5.027, 1.453, 5.9], [-0.012, 1.452, 5.9], [-1.264, 3.635, 5.926], [-3.774, 3.634, 5.928], [-2.522, 1.455, 5.938], [-6.295, 2.179, 6.348], [-7.552, 4.358, 6.418], [-5.037, -0.002, 6.415], [-1.264, 2.186, 6.438], [-3.778, 2.186, 6.44], [-2.519, 4.36, 6.441], [-6.296, 2.186, 7.838], [-0.005, 0.007, 8.015], [-5.032, 0.01, 8.013], [-1.267, 2.173, 8.06], [-3.77, 2.173, 8.061], [-2.519, 4.364, 8.075], [-6.296, 0.751, 8.431], [-7.515, 2.884, 8.439], [-5.076, 2.886, 8.438], [-1.253, 0.732, 8.508], [-3.782, 0.733, 8.51], [-2.518, 2.923, 8.566], [-6.297, 2.045, 9.878], [-4.122, 3.814, 10.564], [-0.915, 3.818, 10.564], [-6.292, 1.715, 13.163], [-2.514, 1.702, 13.301], [-4.397, 3.888, 13.992], [-0.635, 3.889, 13.993], [-2.514, 3.886, 15.5], [-6.293, 3.884, 15.468], [-4.413, 1.706, 16.264], [-0.617, 1.706, 16.27], [-2.509, 3.886, 18.673], [-6.304, 3.886, 18.669], [-4.409, 1.704, 19.433], [-0.63, 1.706, 19.462], [-2.525, 1.702, 20.938], [-6.291, 1.702, 20.939]]}, "structure_relaxed_in_r2scan": {"lattice_angstrom": [[0.0, 4.361, 0.0], [-7.553, 0.0, 0.0], [-0.629, 1.957, 34.887]], "species": ["Ca", "Ca", "Ca", "Ca", "Si", "C", "C", "C", "C", "C", "C", "C", "C", "C", "C", "C", "C", "C", "C", "C", "C", "C", "C", "C", "C", "C", "C", "C", "C", "C", "C", "C", "C", "C", "C", "C", "C", "C", "C", "C", "C", "C", "C", "C", "C", "C", "C", "C", "C", "C", "C", "C", "C", "C", "C", "C", "C", "C", "C", "C", "C", "C", "C", "C", "C", "C", "C", "C", "C", "C", "C", "C", "C", "C", "C", "C", "C", "C", "C", "C", "C", "C", "C", "C", "C", "C", "C", "C", "C", "C", "C", "C", "C", "C", "C", "C", "C", "C", "C", "C", "C", "C", "C", "C", "C", "C", "C", "C", "C", "C", "C", "C", "C", "Si", "Ca", "Ca", "Ca", "Ca", "Si", "Si", "Si", "Si", "Ca", "Ca", "Ca", "Ca", "Si", "Si", "Si", "Si"], "cartesian_positions_angstrom": [[-3.783, 1.935, -13.211], [-7.562, 1.916, -13.072], [-2.158, 4.206, -10.5], [-5.426, 4.193, -10.499], [-7.564, 1.642, -9.938], [-3.783, 0.712, -8.545], [-2.515, 2.899, -8.48], [-5.049, 2.896, -8.476], [-1.216, 0.758, -8.446], [-6.349, 0.756, -8.447], [-0.005, 2.883, -8.428], [-3.782, 3.627, -8.079], [-5.04, 1.456, -8.062], [-2.526, 1.46, -8.062], [-6.303, 3.629, -8.013], [-1.26, 3.628, -8.015], [-0.004, 1.455, -7.828], [-3.778, 3.632, -6.44], [-5.038, 1.448, -6.437], [-2.523, 1.447, -6.438], [-6.3, 3.634, -6.418], [-1.26, 3.634, -6.42], [-7.556, 1.454, -6.349], [-3.781, 2.18, -5.947], [-2.522, 4.356, -5.933], [-5.036, -0.004, -5.938], [-6.288, 2.182, -5.897], [-1.271, 2.18, -5.898], [-7.557, 4.355, -5.888], [-3.777, 2.175, -4.377], [-2.525, 4.36, -4.368], [-5.029, -0.0, -4.373], [-6.287, 2.183, -4.359], [-1.266, 2.181, -4.359], [0.001, 4.357, -4.354], [-3.777, 0.729, -3.856], [-5.032, 2.905, -3.861], [-1.264, 0.727, -3.853], [-2.521, 2.902, -3.86], [-6.288, 0.728, -3.854], [-7.553, 2.904, -3.851], [-3.777, 0.727, -2.313], [-5.036, 2.907, -2.313], [-1.259, 0.727, -2.313], [-2.518, 2.907, -2.313], [-6.294, 0.727, -2.313], [-7.553, 2.907, -2.313], [-2.518, 1.454, -1.799], [-3.777, 3.634, -1.799], [0.0, 1.454, -1.799], [-1.259, 3.634, -1.799], [-5.036, 1.454, -1.799], [-6.294, 3.634, -1.799], [-2.518, 1.454, -0.257], [-3.777, 3.634, -0.257], [0.0, 1.454, -0.257], [-1.259, 3.634, -0.257], [-5.036, 1.454, -0.257], [-6.294, 3.634, -0.257], [-1.259, 2.18, 0.257], [-2.518, 4.361, 0.257], [-6.294, 2.18, 0.257], [0.0, 4.361, 0.257], [-3.777, 2.18, 0.257], [-5.036, 4.361, 0.257], [-1.259, 2.18, 1.799], [-2.518, 4.361, 1.799], [-6.294, 2.18, 1.799], [0.0, 4.361, 1.799], [-3.777, 2.18, 1.799], [-5.036, 4.361, 1.799], [0.0, 2.907, 2.313], [-1.259, 0.727, 2.313], [-5.036, 2.907, 2.313], [-6.294, 0.727, 2.313], [-2.518, 2.907, 2.313], [-3.777, 0.727, 2.313], [-0.004, 2.902, 3.855], [-1.262, 0.722, 3.857], [-5.034, 2.91, 3.856], [-6.294, 0.729, 3.85], [-2.518, 2.906, 3.858], [-3.777, 0.728, 3.86], [-6.299, 3.641, 4.36], [-0.01, 1.446, 4.359], [-5.03, 1.453, 4.363], [-1.263, 3.631, 4.372], [-3.771, 3.634, 4.373], [-2.516, 1.455, 4.372], [-6.295, 3.634, 5.896], [-5.03, 1.447, 5.899], [-0.011, 1.45, 5.898], [-1.268, 3.633, 5.936], [-3.773, 3.633, 5.935], [-2.526, 1.454, 5.945], [-6.295, 2.174, 6.348], [-7.556, 4.356, 6.422], [-5.034, -0.004, 6.417], [-1.264, 2.18, 6.443], [-3.785, 2.184, 6.439], [-2.523, 4.364, 6.446], [-6.298, 2.164, 7.828], [0.004, -0.006, 8.019], [-5.043, -0.004, 8.012], [-1.262, 2.164, 8.068], [-3.777, 2.167, 8.062], [-2.522, 4.354, 8.085], [-6.296, 0.739, 8.432], [-7.503, 2.865, 8.449], [-5.09, 2.866, 8.443], [-1.254, 0.723, 8.477], [-3.789, 0.727, 8.477], [-2.52, 2.908, 8.552], [-6.301, 1.984, 9.93], [-4.159, 3.782, 10.502], [-0.897, 3.78, 10.503], [-6.298, 1.714, 13.087], [-2.521, 1.694, 13.236], [-4.405, 3.886, 13.95], [-0.638, 3.885, 13.951], [-2.521, 3.882, 15.454], [-6.298, 3.884, 15.439], [-4.42, 1.703, 16.262], [-0.625, 1.704, 16.264], [-2.514, 3.884, 18.652], [-6.308, 3.883, 18.651], [-4.414, 1.705, 19.46], [-0.635, 1.703, 19.476], [-2.53, 1.702, 20.963], [-6.294, 1.703, 20.969]]}}], "notes_on_the_results": {"notes": ["the search could add or remove atoms at the chemical potentials given, as if from a reservoir, and the interface energy includes what that gained; had the two crystals been their only source, with pure elements left over, the same cells would give 3.33 J/m², or less if those elements reacted in turn"]}, "run_times": ["structure search with the learned potential PET-MAD, 3 runs (126 to 208 atoms): 522 to 1,515 s each on 16 vCPUs (AMD EPYC, Intel Xeon).", "r²SCAN relaxation in our DFT code, 2 runs (126 to 130 atoms): 117 to 186 s each on 16 vCPUs (Intel Xeon).", "r²SCAN single point in our DFT code (126 atoms): 228 s on 16 vCPUs (Intel Xeon).", "r²SCAN single point in our DFT code (130 atoms): 132 s on 16 vCPUs (Intel Xeon)."]}